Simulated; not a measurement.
{"formula": "Sr2Pt3Zn", "space_group": "P6_3/mmc", "property": "orbital make-up of the electronic states", "method": {"name": "r²SCAN, with Löwdin's projections of the states", "program": "our DFT code", "known_error": "In our tests on 61 crystals, our DFT code and VASP agreed within 0.05 eV on a centre and 1 point on a share nine times in ten, but another choice of orbitals often changes a share by 10 to 60% of itself, and typically moves a centre by 0.1 eV, or by 0.3 for an early metal's d and 0.7 for a metal's p."}, "notes": ["Our DFT code projects the states on free atoms' orbitals, made orthogonal by Löwdin's method, and our own script averages over energy, so counts and shares are approximate.", "A shell's centre is the mean energy of the middle 80% of its filled states, over all its element's atoms, and its marks are the means around their 10% and 90% points. Its count includes its share of the bonds, so a formally empty shell has one too.", "In our tests against measurement (in arXiv:1505.05245 and arXiv:2007.11150), r²SCAN put the d states of Zn and Cd 1.6 to 3.2 eV too high.", "Energies are from the Fermi level, and states are counted down to −12 eV, or −17 for Zn 3d. A shell may have gaps between its marks, so its centre is a mean and needn't be a level. Weight in a distant band can pull a mark far out, and the centre too.", "Densities of states are of both spins, and are converged to about 5%, except beside narrow peaks and in dips. Those at the Fermi level are averaged over about 0.1 eV, so beside a steep edge they take in its tail.", "The rest of the states lies in shells that aren't named, such as most elements' outer s, or in no orbital, as between the atoms. Most metals' empty p shells aren't projected on, so their neighbours' counts and shares take in part of that weight.", "The empty d shell of Sr is projected on for the shares, and not for the counts.", "The d shell of Sr is wide enough to take in part of the neighbours' states, so its weight at the Fermi level can be too high.", "These states are calculated without spin–orbit coupling, which would split Pt 5d."], "structure": {"cell": {"a": 5.682, "c": 8.574}, "sites": [["Sr", "4f", "1/3", "2/3", 0.0648], ["Pt", "6h", 0.8339, 0.6678, 0.25], ["Zn", "2a", 0, 0, 0]], "relaxed_in": "r²SCAN", "starting_structure": "a calculated one from the Alexandria database"}, "values": {"filled_shells": {"Pt 5d": {"electrons_per_atom": 9.3, "centre_eV": -3.07, "lower_mark_eV": -4.7, "upper_mark_eV": -1.5}, "Zn 3d": {"electrons_per_atom": 10.0, "centre_eV": -7.48, "lower_mark_eV": -7.6, "upper_mark_eV": -7.1}}, "states_at_the_fermi_level_per_eV_per_atom": 0.45, "mean_states_per_eV_per_atom_in_ranges_from_the_fermi_level": {"−1.5 to 0 eV": 0.39, "−0.3 to 0 eV": 0.41, "0 to 0.3 eV": 0.41, "0 to 1.5 eV": 0.42}, "shares_at_the_fermi_level_percent": {"Sr 4d": 39, "Pt 5d": 25, "the rest": 36}, "states_at_the_fermi_level_per_eV_per_atom_of_its_element": {"Sr 4d": 0.53, "Pt 5d": 0.23, "Zn 3d": 0.008}}, "ground_state": {"method": "r²SCAN", "program": "our DFT code", "energy_above_hull_meV_per_atom": 36, "magnetic_order": "none"}, "notes_on_the_results": {"notes": ["Within 1.5 eV of the Fermi level the density of states, per eV and atom and averaged over about 0.1 eV, is highest (0.96) at the lower end of that range. Within 1.5 eV of the Fermi level it is lowest (0.29) at −0.75 eV."]}, "run_times": {"this_property": ["Our DFT code, r²SCAN single point with density of states, 2 runs (12 atoms, 196 k-points, 1,568-point k-mesh for the density of states): 19 to 23 s each on 16 vCPUs (AMD EPYC).", "Of these, the runs added for the analysis of the shells (methods run: r²SCAN) used 5.1 vCPU-minutes.", "Of these, the runs added for the analysis of the Fermi level (methods run: r²SCAN) used 6.1 vCPU-minutes.", "A calculation may also rest on runs that weren't added for it."]}}